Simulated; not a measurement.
{"formula": "Mg4VN4", "space_group": "P-1", "property": "surface energy and band edges", "of": {"face": "(0 1 0)", "termination": "Mg, with Mg at 0.57 Å and 2 N at 0.68 Å beneath it as cut"}, "method": {"name": "r²SCAN on a slab, with HSE06 for the band edges that are marked so", "program": "dft", "known_error": "Magnets with a gap are untested, and on ten faces of other crystals ionisation energies were on average 0.8 eV too low in r²SCAN and 0.4 eV off in HSE06, and up to 1.7 and 1.1 too low."}, "notes": ["The slab was started in the crystal's magnetic order, and no other was tried at the face.", "The cut breaks 18.4 Mg–N (2.09 to 2.25 Å) bonds per nm², for the two new faces together.", "The slab's atoms weren't shaken in DFT, so any distortion that orders the orbitals at the face may have been missed. In our tests with a U on six faces whose ions have a choice of orbitals, shaking lowered two surface energies, by 12 and 23%.", "The slab is bare and stoichiometric. A learned potential (PET-OMat) chose its cut and starting positions, from which r²SCAN relaxed it, with its middle held. A reconstruction may have been missed.", "The remaining notes are on the crystal's structure and ground state.", "r²SCAN can choose the wrong magnetic order, or give one to a crystal that really has none."], "caution": "The crystal's structure or ground state is in some doubt; see the notes after the results.", "structure": {"cell": {"a": 5.351, "b": 5.346, "c": 8.178, "alpha": 71.42, "beta": 84.12, "gamma": 69.5}, "sites": [["Mg", "2i", 0.2276, 0.3312, 0.2952], ["Mg", "2i", 0.245, 0.5494, 0.9189], ["Mg", "2i", 0.2473, 0.9603, 0.0938], ["Mg", "2i", 0.2564, 0.7426, 0.5023], ["V", "2i", 0.2284, 0.1108, 0.7343], ["N", "2i", 0.0119, 0.3031, 0.88], ["N", "2i", 0.0143, 0.92, 0.6959], ["N", "2i", 0.3314, 0.3123, 0.5361], ["N", "2i", 0.4907, 0.819, 0.8794]], "relaxed_in": "r²SCAN", "starting_structure": "a calculated one from the Materials Project", "slab": {"atoms": 180, "thickness_A": 23.9, "surface_cell": {"a": 8.18, "b": 10.7, "gamma": 95.9}}}, "values": {"surface_energy_J_per_m2": 1.04, "ionisation_energy_eV": 3.96, "electron_affinity_eV": 3.71, "ionisation_energy_hse06_eV": 4.53, "electron_affinity_hse06_eV": 4.09, "gap_at_face_eV": 0.25, "tensile_surface_stress_averaged_over_directions_N_per_m": 1.6, "outer_atoms_move_out_from_slab_middle_A": {"Mg": 0.0}}, "ground_state": {"method": "r²SCAN", "program": "dft", "energy_above_hull_meV_per_atom": 53, "magnetic_order": "antiferromagnetic"}, "notes_on_the_results": {"notes": ["The remaining notes are on the crystal's structure and ground state.", "In r²SCAN, a gap as narrow as this crystal's is often half the real one, or less."]}, "run_times": {"this_property": ["The learned potential PET-OMat, first guess at the structure, which DFT may not use (36 atoms): 17 s on 4 vCPUs (AMD EPYC).", "The learned potential PET-OMat, screening and relaxations of candidate slabs, 5 runs: from 7 s (at most 96 atoms) to 11 min (at most 200 atoms, 14 faces) on 16 vCPUs, summing to 18 min.", "r²SCAN relaxation in a fixed cell, 8 runs (spin-polarised, cell with vacuum): from 3.0 min (108 atoms, 9 k-points, 8 steps) to 14 min (180 atoms, 9 k-points, 6 steps) on 16 vCPUs (Intel Xeon), summing to 49 min.", "r²SCAN relaxation in a fixed cell, 2 runs (12 k-points, spin-polarised, cell with vacuum): 13 min (180 atoms, 5 steps) and 31 min (288 atoms, 7 steps) on 32 vCPUs (Intel Xeon).", "r²SCAN single point, 10 runs (spin-polarised): from 71 s (108 atoms, 4 k-points, cell with vacuum) to 28 min (180 atoms, 18 k-points, cell with vacuum) on 16 vCPUs (Intel Xeon), summing to 67 min.", "r²SCAN single point (288 atoms, 18 k-points, spin-polarised, cell with vacuum): 23 min on 32 vCPUs (Intel Xeon).", "r²SCAN single point with band energies, 4 runs (spin-polarised): from 25 s (36 atoms, 24 k-points, bands at 1 k-point) to 16 min (180 atoms, 12 k-points, bands at 17 k-points, cell with vacuum) on 16 vCPUs (Intel Xeon), summing to 32 min.", "HSE06 single point with band energies, 2 runs (36 atoms, 24 k-points, bands at 8 k-points, spin-polarised): 4.2 to 12 min each on 16 vCPUs (Intel Xeon).", "PBEsol+U single point, 2 runs (36 atoms, 8 k-points, spin-polarised): 15 to 83 s each on 4 vCPUs (AMD EPYC).", "PBEsol+U search for the lowest filling of the orbitals (36 atoms, 8 k-points, spin-polarised, light settings): 11 min on 4 vCPUs (AMD EPYC).", "HSE06 single point with band energies (36 atoms, 24 k-points, bands at 7 k-points, spin-polarised): 4.5 min on 16 vCPUs (AMD EPYC).", "HSE06 single point, 2 runs (spin-polarised, cell with vacuum): 9.2 min (72 atoms, 6 k-points) and 10 min (108 atoms, 4 k-points) on 16 vCPUs (Intel Xeon).", "Together these used 92 vCPU-hours.", "These runs were for 3 cuts of its faces together."]}}